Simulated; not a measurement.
{"formula": "Na2Fe(AsO4)(CO3)", "space_group": "P2_1/m", "property": "orbital make-up of the electronic states", "method": {"name": "r²SCAN+U (U = 2.5 eV on Fe), with Löwdin's projections of the states", "program": "our DFT code", "known_error": "In our tests on eleven compounds of Cr to Ni, VASP's U, which acts on other orbitals than our DFT code's, gave the d states 1 to 9 points more of the valence edge, in one made the lowest empty state another band's, and moved the d states' centre up by up to 0.4 eV and the anion's p down by up to 0.6 in the five where those were compared, while another choice of orbitals often changes a share by 10 to 60% of itself."}, "notes": ["Our DFT code projects the states on free atoms' orbitals, made orthogonal by Löwdin's method, and our own script averages over energy, so counts and shares are approximate.", "A shell's centre is the mean energy of the middle 80% of its filled states, over all its element's atoms, and its marks are the means around their 10% and 90% points. Its count includes its share of the bonds, so a formally empty shell has one too.", "What a shell has below the lowest energy that is counted, as in the 2s bands of N, O and F, is left out, so its count can be short.", "Energies are from the valence-band top, and states are counted down to −12 eV, or −17 for As 4s. A shell may have gaps between its marks, so its centre is a mean and needn't be a level. Weight in a distant band can pull a mark far out, and the centre too.", "The U lowers the filled states of the shell that it acts on and raises the empty ones, so these figures depend on its size.", "The shares of the highest filled and the lowest empty state are means over any states that are degenerate with them. Those within 0.3 eV can differ, since a flatter band nearby can outweigh that state.", "The rest of the states lies in shells that aren't named, such as most elements' outer s, or in no orbital, as between the atoms. Most metals' empty p shells aren't projected on, so their neighbours' counts and shares take in part of that weight.", "The remaining notes are on the crystal's structure and ground state.", "In our tests on oxides, the gap in r²SCAN with a U missed measured ones by 0.5 eV on average, and was about as often too wide as too narrow.", "r²SCAN+U can choose the wrong magnetic order, or give one to a crystal that really has none."], "values": {"filled_shells": {"Fe 3d": {"electrons_per_atom": 5.6, "centre_eV": -5.93, "lower_mark_eV": -7.4, "upper_mark_eV": -2.1}, "C 2p": {"electrons_per_atom": 1.4, "centre_eV": -5.76, "lower_mark_eV": -6.8, "upper_mark_eV": -5.0}, "As 4s": {"electrons_per_atom": 0.5, "centre_eV": -9.14, "lower_mark_eV": -9.5, "upper_mark_eV": -6.9}, "As 4p": {"electrons_per_atom": 1.2, "centre_eV": -5.19, "lower_mark_eV": -6.8, "upper_mark_eV": -3.0}, "O 2p": {"electrons_per_atom": 5.0, "centre_eV": -3.01, "lower_mark_eV": -6.8, "upper_mark_eV": -1.0}}, "shares_within_0.3_eV_of_the_valence_band_top_percent": {"O 2p": 92, "Fe 3d": 6, "the rest": 1}, "shares_within_0.3_eV_of_the_conduction_band_bottom_percent": {"Fe 3d": 90, "O 2p": 7, "As 4s": 1, "the rest": 1}, "shares_of_the_highest_filled_state_percent": {"O 2p": 93, "Fe 3d": 6, "the rest": 1}, "shares_of_the_lowest_empty_state_percent": {"Fe 3d": 91, "O 2p": 4, "As 4s": 2, "As 4p": 1, "the rest": 2}}, "structure": {"cell": {"a": 5.265, "b": 6.707, "c": 8.993, "beta": 91.25}, "sites": [["Na", "4f", 0.2314, 0.0016, 0.2835], ["Fe", "2e", 0.788, 0.25, 0.148], ["C", "2e", 0.7221, 0.25, 0.4227], ["As", "2e", 0.2862, 0.25, 0.9248], ["O", "2e", 0.1548, 0.25, 0.0946], ["O", "2e", 0.5392, 0.25, 0.3211], ["O", "2e", 0.6085, 0.25, 0.9513], ["O", "2e", 0.6799, 0.25, 0.5585], ["O", "2e", 0.9476, 0.25, 0.3672], ["O", "4f", 0.1964, 0.048, 0.8274]], "relaxed_in": "r²SCAN+U (U = 2.5 eV on Fe)", "starting_structure": "a calculated one from the Materials Project"}, "ground_state": {"method": "r²SCAN+U", "program": "our DFT code", "energy_above_hull_meV_per_atom": 13, "magnetic_order": "antiferromagnetic"}, "run_times": {"this_property": ["Our DFT code, r²SCAN+U single point with density of states (48 atoms, 45 k-points, 385-point k-mesh for the density of states, spin-polarised): 3.9 min on 16 vCPUs (AMD EPYC)."]}}